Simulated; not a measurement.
{"formula": "LaN", "space_group": "Fm-3m", "property": "relaxed structure and ground state", "method": {"name": "BLYP", "program": "dft", "in_general": "The crystal is relaxed with density functional theory in a plane-wave PAW code, using BLYP, a GGA functional, with spin. DFT starts from a learned potential's guess (PET-MAD or PET-OMat) where that lies near the starting structure, and from the starting structure too where the guess goes far. A few collinear magnetic orders are tried wherever a moment survives, and the relaxation keeps the starting symmetry unless such an order lowers it. All this is at 0 K, for perfectly ordered crystals, without zero-point energy, spin–orbit coupling, a Hubbard U or long-range dispersion forces."}, "structure": {"cell": {"a": 5.377}, "sites": [["La", "4a", 0, 0, 0], ["N", "4b", 0.5, 0.5, 0.5]], "relaxed_in": "BLYP", "starting_structure": "a measured one from the Crystallography Open Database", "before_relaxation": {"space_group": "Fm-3m", "cell": {"a": 5.29}, "sites": [["La", "4a", 0, 0, 0], ["N", "4b", 0.5, 0.5, 0.5]]}}, "values": {"volume_Å3_per_atom": 19.44, "density_g_per_cm3": 6.53, "formation_energy_eV_per_atom": -1.323, "band_gap_eV": 0.26, "least_direct_gap_eV": 0.26, "magnetic_order": "none"}, "measured": ["Measured at an unlisted temperature: a = 5.290 Å (Monatshefte für Chemie 111, 1185, 1980; COD 1537959). The relaxed volume is 5.0% larger."], "notes_on_the_results": {"notes": ["Relaxed LaN: space group Fm-3m, 2 atoms in the primitive cell, 19.44 Å³ per atom, 6.53 g/cm³", "Neighbours: La has 6 N at 2.69 Å and 12 La at 3.80 Å [LaN₆ octahedron]. N has 6 La at 2.69 Å.", "Formation energy: −1.323 eV per atom, from double hcp La (space group P6_3/mmc) and N₂ molecules.", "Magnetism: no moments survive from a start with parallel spins.", "Band gap (BLYP): 0.26 eV, direct, at X."]}, "run_times": {"this_calculation": ["BLYP single point, 5 runs (2 atoms): from 1 s (6×6×6 k-mesh, spin-polarised) to 2 s (1,024 k-points) on 4 vCPUs, summing to 6 s.", "BLYP relaxation (2 atoms, 8×8×8 k-mesh, 6 steps): 2 s on 4 vCPUs (AMD EPYC).", "BLYP single point with band energies, 2 runs (2 atoms, 8×8×8 k-mesh): 1 s (bands at 108 k-points) and 1 s (bands at 3 k-points) on 4 vCPUs (AMD EPYC).", "Together these used 40 vCPU-seconds."]}}